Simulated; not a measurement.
{"title": "On HfF₄(100), CH₃COOH hands one CH₃COO to one Hf atom, and leaves with one of the surface's halogen atoms", "sort": "barrier of a ligand exchange", "process": "A model of a step in thermal atomic layer etching. Materials and reagents are varied systematically, so this pair needn't be a known or workable etch.", "equation": "F* + CH₃COOH → CH₃COO* + HF", "notation": "A star marks what is bound to the surface. Each gas is the one written molecule, though some would condense or form dimers, as those of Al and Ga do strongly.", "surface": "HfF₄(100). The reacting atom is one of the top Hf atoms, chosen for its low coordination. It starts with 6 F as neighbours, of which 1 F is terminal. Only paths that hand the ligand to that atom were searched.", "series": [{"series": "On fluorides and fluorinated surfaces, CH₃COOH hands one CH₃COO to a metal atom, and leaves with one of the surface's halogen atoms", "what_changes": "the surface", "here": "HfF₄(100)"}, {"series": "On HfF₄(100), HL hands one L to one Hf atom, and leaves with one of the surface's halogen atoms", "what_changes": "the ligand L", "here": "CH₃COO"}], "method": {"slab": "The slab was cut from the crystal, at r²SCAN+rVV10's lattice, as a stoichiometric and nonpolar one whose ending the learned potential PET-MAD chose. Both its sides were relaxed in r²SCAN+rVV10 before its lowest atoms were held. For this record DFT relaxed all but the 54 held atoms of the slab's 160 (Hf₃₂F₁₂₈), in a periodic cell of 12.51 by 12.51 Å at 104° (1.52 nm²) that is 30 Å high.", "dft": "Plane-wave PAW DFT, with a cutoff of 570 eV (around which the plane waves fade out), the Γ point alone, Gaussian smearing of 0.02 eV and a dipole correction. Each gas is one molecule in a box, at the same cutoff. Structures were converged on r²SCAN+rVV10's own forces, to 0.03 eV/Å unless a doubt says otherwise, by our optimiser, in which a learned potential only chooses the next point. Each energy is then a single point with a search for lower electronic states, magnetic ones included. The values in HSE06-D3(BJ), rev-vdW-DF2, RPBE and ωB97M-V are such single points on r²SCAN+rVV10's structures, and not those methods' own minima or saddles. RPBE has no dispersion term, so can put a state that dispersion binds, as it does a large adsorbed molecule, far too high.", "search": "Paths were searched with the potential PET-MAD (PET-MAD-S 1.6, learned from r²SCAN without spin), with D3(BJ) added. From 30 choices of reacting atoms it relaxed 224 poses with the bonds half made, tried to climb from 44 of them to saddles, and drove the bonds from 20 other starts, and found 16 paths, repeats included. The choices were of these sorts: H goes to a terminal F of the same Hf atom; H goes to a terminal F that isn't bonded to that Hf atom; H goes to a bridging F of the same Hf atom; H goes to a bridging F that isn't bonded to that Hf atom. 3 of the lowest paths were then tried in DFT. The record gives one that runs downhill from the gas if there is one, and otherwise the lowest, preferring those without side reactions. Each saddle has a negative curvature in DFT, and was followed down on both sides. A lower path, or another reaction altogether, may exist. Any barrier between the gas and the path's start wasn't searched for in DFT. Where a path's products lie above its saddle, it was ranked mostly by their energy in the potential. The potential also searched for deeper bound states, from about 30 starts in which the ligand had already passed. In r²SCAN+rVV10, none had a rise to the products over 0.1 eV above the path's largest.", "zero_point_terms": "They are harmonic, from the vibrations of 15 atoms at and around the reacting bonds, with all the others held.", "warnings": "The optimiser's points go through the program's interface for dynamics, which can warn of a trajectory's energy whenever the search jumps to an unrelated structure. A real change of electronic state at a given structure shows against its single point, and is then listed as a doubt."}, "known_errors": ["This sort missed our check against the temperatures at which chlorosilanes begin to exchange Cl for F on fluoride powders, which tests only an order. Over 14 cases, the path's highest point over the free reagent in r²SCAN+rVV10 put 16 of 22 like pairs (73%) in the measured order, where the mark was 75% and chance gives 50%. No other reagent or sort of surface was tested. Si(CH₃)₄, which doesn't react, lay above SiCl₄ on 5 of the 5 fluorides that have both values, where the mark was 5 of 6. No single step's measured barrier was found.", "A search with twice the effort and another seed led DFT to a highest saddle or a product over 0.1 eV lower in 8 of 28 repeated cases (by up to 1.19 eV), and to another sort of outcome in 3. On bare oxides alone, it found a lower one in 4 of 7. A finer k-mesh changed 14 cases' energies by 0.003 eV on average (0.4% of their mean size), and by at most 0.01.", "Molecules and crystals passed our check of the changes between like cases, against measured or tabulated enthalpies, which include the vibrations that these energies lack. r²SCAN+rVV10's mean errors, with their shares of the enthalpies' mean size, were 0.17 eV (5%) for 19 sublimations of halides, 0.10 eV (9%) for 13 gaseous dimers and adducts, 0.31 eV (33%) for 9 gas reactions that each exchange two to four F for Cl (half of it from InF₃ alone) and 0.33 eV (35%) for 4 reactions that form gaseous acetylacetonates. In the first two groups its values mostly lie above the enthalpies. On r²SCAN+rVV10's structures the four shares were 4, 8, 50 and 52% in HSE06-D3(BJ); 11, 10, 39 and 46% in rev-vdW-DF2; 43, 42, 41 and 53% in RPBE; 4, 5, 35 and 24% in ωB97M-V.", "Energies are electronic ones, extrapolated to no smearing, with no zero-point, thermal or entropy terms and no spin–orbit coupling. They hold for this slab and coverage, and the slab's size wasn't varied for this case."], "doubts": ["Some of these results are doubtful; see the notes after them."], "reacting_bonds": {"site_and_mechanism": "H goes to a terminal F of the same Hf atom", "bonds_to_form": ["O165–Hf30", "H161–F148"], "bonds_to_break": ["H161–O162"], "bonds_free_to_break_or_stay": ["F148–Hf30"]}, "outcome": "One saddle was found on the path. The step's largest rise is from the path's start to the products apart.", "values": [{"quantity": "barrier", "definition": "The energy of the saddle less that of the path's start.", "eV": {"r²SCAN+rVV10": 1.15, "HSE06-D3(BJ)": 1.24, "rev-vdW-DF2": 1.13, "RPBE": 1.23, "ωB97M-V": 1.2}, "agreement": "The slab's 4 methods with dispersion span 0.11 eV, or 10% of r²SCAN+rVV10's value.", "zero_point_term_to_add_eV": {"r²SCAN+rVV10": -0.12}}, {"quantity": "saddle's energy from the gas", "definition": "The energy of the saddle less that of the reactants apart. It's negative where the saddle lies below the gas's level.", "eV": {"r²SCAN+rVV10": -0.76, "HSE06-D3(BJ)": -0.52, "rev-vdW-DF2": -0.48, "RPBE": 0.56, "ωB97M-V": -0.72}, "agreement": "The slab's 4 methods with dispersion agree on the sign, and span 0.28 eV, or 37% of r²SCAN+rVV10's value. RPBE, without dispersion, has the opposite sign to r²SCAN+rVV10.", "zero_point_term_to_add_eV": {"r²SCAN+rVV10": -0.04}}, {"quantity": "reverse barrier", "definition": "The energy of the saddle less that of the path's end.", "eV": {"r²SCAN+rVV10": 0.3, "HSE06-D3(BJ)": 0.3, "rev-vdW-DF2": 0.23, "RPBE": 0.24, "ωB97M-V": 0.36}, "agreement": "The slab's 4 methods with dispersion span 0.13 eV, or 43% of r²SCAN+rVV10's value.", "zero_point_term_to_add_eV": {"r²SCAN+rVV10": -0.06}}, {"quantity": "largest rise", "definition": "Each method's own largest rise from one state to a later one, between the reactants and the products, among the states that it calculated. In r²SCAN+rVV10 it's from the path's start to the products apart.", "eV": {"r²SCAN+rVV10": 1.66, "HSE06-D3(BJ)": 1.58, "rev-vdW-DF2": 1.53, "RPBE": 1.23, "ωB97M-V": 1.61}, "agreement": "The slab's 4 methods with dispersion span 0.13 eV, or 8% of r²SCAN+rVV10's value.", "zero_point_term_to_add_eV": {"r²SCAN+rVV10": -0.14}}, {"quantity": "adsorption energy", "definition": "The energy of the path's start less that of the reactants apart. It's negative where the gas binds, before it reacts. Only places near the reacting sites were searched.", "eV": {"r²SCAN+rVV10": -1.91, "HSE06-D3(BJ)": -1.76, "rev-vdW-DF2": -1.61, "RPBE": -0.67, "ωB97M-V": -1.91}, "agreement": "The slab's 4 methods with dispersion agree on the sign, and span 0.30 eV, or 16% of r²SCAN+rVV10's value. RPBE, without dispersion, has the same sign as r²SCAN+rVV10.", "zero_point_term_to_add_eV": {"r²SCAN+rVV10": 0.08}}, {"quantity": "reaction energy", "definition": "The energy of the products apart less that of the reactants apart. It's negative where the step releases energy. The surface after was relaxed from this path's end, and may not be in its lowest form.", "eV": {"r²SCAN+rVV10": -0.26, "HSE06-D3(BJ)": -0.18, "rev-vdW-DF2": -0.08, "RPBE": 0.53, "ωB97M-V": -0.31}, "agreement": "The slab's 4 methods with dispersion agree on the sign, and span 0.23 eV, or 88% of r²SCAN+rVV10's value. RPBE, without dispersion, has the opposite sign to r²SCAN+rVV10.", "zero_point_term_to_add_eV": {"r²SCAN+rVV10": -0.06}}, {"quantity": "reaction energy before anything leaves", "definition": "The energy of the path's end less that of the reactants apart.", "eV": {"r²SCAN+rVV10": -1.06, "HSE06-D3(BJ)": -0.82, "rev-vdW-DF2": -0.71, "RPBE": 0.32, "ωB97M-V": -1.08}, "agreement": "The slab's 4 methods with dispersion agree on the sign, and span 0.37 eV, or 35% of r²SCAN+rVV10's value. RPBE, without dispersion, has the opposite sign to r²SCAN+rVV10.", "zero_point_term_to_add_eV": {"r²SCAN+rVV10": 0.02}}, {"quantity": "desorption energy of what leaves", "definition": "The energy of the products apart less that of the path's end. It includes the surface's relaxation afterwards, and no barrier to it was searched for.", "eV": {"r²SCAN+rVV10": 0.81, "HSE06-D3(BJ)": 0.64, "rev-vdW-DF2": 0.63, "RPBE": 0.21, "ωB97M-V": 0.77}, "agreement": "The slab's 4 methods with dispersion agree on the sign, and span 0.18 eV, or 22% of r²SCAN+rVV10's value. RPBE, without dispersion, has the same sign as r²SCAN+rVV10.", "zero_point_term_to_add_eV": {"r²SCAN+rVV10": -0.08}}, {"quantity": "reaction energy once the surface has settled", "definition": "The same equation's energy, with the surface after in the lowest form that a separate search found for the ligand on that atom. It was relaxed by DFT, at a cutoff of 570 eV throughout, and no path to it was calculated. This record's doubts don't cover that form.", "eV": {"r²SCAN+rVV10": -0.82, "rev-vdW-DF2": -0.62, "RPBE": 0.11, "HSE06-D3(BJ)": -0.79, "ωB97M-V": -0.86}, "agreement": "The slab's 4 methods with dispersion agree on the sign, and span 0.24 eV, or 29% of r²SCAN+rVV10's value. RPBE, without dispersion, has the opposite sign to r²SCAN+rVV10."}], "rate_constants": {"about": "log₁₀ of rates in s⁻¹ over one saddle at one site, by harmonic transition-state theory. Each takes its method's energies, and r²SCAN+rVV10's quantum vibrations of the atoms that the zero-point terms cover, with those under 50 cm⁻¹ raised to that. The spread is that of the methods with dispersion. It isn't the whole error, since tunnelling, other paths, anharmonic motion and the other atoms' entropy are left out. None is given where a barrier is too low for the theory, or from a molecule that the method binds by under 3kT. They haven't been checked against measurements, and aren't rates of growth or etching.", "tables": [{"of": "From the gas over the saddle. It's for a free site and an ideal gas at 1 Torr, and holds while adsorbed molecules mostly desorb again. None is given where they would mostly fill the site. The products lie above this saddle, so the whole step can be far slower.", "rates": [{"celsius": 350, "log10_per_second": {"r²SCAN+rVV10": null, "HSE06-D3(BJ)": null, "rev-vdW-DF2": 3.7, "RPBE": -4.8, "ωB97M-V": null}}]}, {"of": "From the path's start over the saddle. The molecule can desorb instead, so this doesn't rank gases by how readily they react. The products lie above this saddle, so the whole step can be far slower.", "rates": [{"celsius": 150, "log10_per_second": {"r²SCAN+rVV10": 0.0, "HSE06-D3(BJ)": -1.0, "rev-vdW-DF2": 0.3, "RPBE": -0.9, "ωB97M-V": -0.5}, "spread_in_decades": 1.3}, {"celsius": 250, "log10_per_second": {"r²SCAN+rVV10": 2.4, "HSE06-D3(BJ)": 1.6, "rev-vdW-DF2": 2.6, "RPBE": 1.7, "ωB97M-V": 2.0}, "spread_in_decades": 1.0}, {"celsius": 350, "log10_per_second": {"r²SCAN+rVV10": 4.0, "HSE06-D3(BJ)": 3.3, "rev-vdW-DF2": 4.2, "RPBE": 3.4, "ωB97M-V": 3.7}, "spread_in_decades": 0.9}]}, {"of": "Backwards from the path's end over the saddle. The molecule can desorb instead, so this doesn't rank gases by how readily they react.", "rates": [{"celsius": 150, "log10_per_second": {"r²SCAN+rVV10": 9.3, "HSE06-D3(BJ)": 9.3, "rev-vdW-DF2": 10.2, "RPBE": 10.0, "ωB97M-V": 8.6}, "spread_in_decades": 1.6}, {"celsius": 250, "log10_per_second": {"r²SCAN+rVV10": 9.8, "HSE06-D3(BJ)": 9.9, "rev-vdW-DF2": 10.5, "RPBE": 10.4, "ωB97M-V": 9.3}, "spread_in_decades": 1.2}, {"celsius": 350, "log10_per_second": {"r²SCAN+rVV10": 10.2, "HSE06-D3(BJ)": 10.2, "rev-vdW-DF2": 10.8, "RPBE": null, "ωB97M-V": 9.7}, "spread_in_decades": 1.1}]}]}, "states": {"about": "All of these are r²SCAN+rVV10's, unless a key names another method. An atom's number is its place in the cell, and a bonded neighbour is any atom within about 1.3 times the sum of the covalent radii, which at a saddle can be a mere contact. Energies count from the surface before the step, with any arriving gas far away. An imaginary wavenumber is from DFT's curvature along a direction that the optimiser's model gave, so its size is a lower limit. Stiff vibrations are the harmonic ones above 1300 cm⁻¹, of the atoms around the reacting bonds alone. A slab's gap and edges are those of the whole thin slab at its k-points, surface states and underside included, so they aren't the material's own. Where a molecule has no bound empty level, its LUMO is a state of its box. The dipole is the whole cell's, and is positive where its positive end is on top.", "in_order": [{"state": "the surface before the step", "is": "a minimum", "lengths_Å": {"F148–Hf30": 1.87}, "bonded_neighbours_Å": {"Hf30": "F148 1.87, F128 2.01, F134 2.02, F117 2.02, F139 2.04, F109 2.11", "F148": "Hf30 1.87"}, "bader_charges_e": {"Hf30": 2.91, "F148": -0.66}, "gap_eV": {"r²SCAN+rVV10": 6.04, "HSE06-D3(BJ)": 7.61}, "band_edges_from_the_vacuum_eV": {"r²SCAN+rVV10": {"highest_filled": -10.82, "lowest_empty": -4.78}, "HSE06-D3(BJ)": {"highest_filled": -11.98, "lowest_empty": -4.38}}, "dipole_e_Å": 0.0}, {"state": "the arriving gas", "is": "a molecule of C₂H₄O₂", "lengths_Å": {"H161–O162": 0.97}, "bonded_neighbours_Å": {"H161": "O162 0.97", "O162": "H161 0.97, C163 1.36", "O165": "C163 1.20"}, "bader_charges_e": {"H161": 0.59, "O162": -1.15, "O165": -1.23}, "homo_lumo_gap_eV": {"r²SCAN+rVV10": 6.05, "HSE06-D3(BJ)": 7.23}}, {"state": "the path's start", "is": "a minimum", "energy_eV": -1.91, "lengths_Å": {"O165–Hf30": 2.17, "H161–F148": 1.7, "H161–O162": 0.99, "F148–Hf30": 1.93}, "bonded_neighbours_Å": {"Hf30": "F148 1.93, F109 2.06, F128 2.06, F117 2.07, F134 2.07, F139 2.09, O165 2.17", "F148": "Hf30 1.93", "H161": "O162 0.99", "O162": "H161 0.99, C163 1.30", "O165": "C163 1.25, Hf30 2.17"}, "bader_charges_e": {"Hf30": 2.93, "F148": -0.71, "H161": 0.66, "O162": -1.19, "O165": -1.28, "sum over the atoms from the gas": 0.11}, "gap_eV": {"r²SCAN+rVV10": 5.38, "HSE06-D3(BJ)": 6.77}, "dipole_e_Å": 0.53}, {"state": "the saddle", "is": "a saddle", "energy_eV": -0.76, "lengths_Å": {"O165–Hf30": 2.16, "H161–F148": 1.06, "H161–O162": 1.32, "F148–Hf30": 2.13}, "angles_deg": {"F148–Hf30–O165": 112, "O162–H161–F148": 155, "Hf30–F148–H161": 84}, "imaginary_wavenumber_per_cm": 328, "bonded_neighbours_Å": {"Hf30": "F109 2.01, F128 2.05, F117 2.06, F139 2.08, F134 2.09, F148 2.13, O165 2.16, O162 2.57, H161 2.29, C163 2.74", "F148": "H161 1.06, Hf30 2.13", "H161": "F148 1.06, Hf30 2.29", "O162": "C163 1.28, Hf30 2.57", "O165": "C163 1.27, Hf30 2.16"}, "bader_charges_e": {"Hf30": 2.92, "F148": -0.73, "H161": 0.73, "O162": -1.27, "O165": -1.25}, "gap_eV": {"r²SCAN+rVV10": 4.92, "HSE06-D3(BJ)": 6.3}, "dipole_e_Å": 0.52, "other_bonds_since_the_reactants": "Hf30–C163 formed"}, {"state": "the path's end", "is": "a minimum", "energy_eV": -1.06, "lengths_Å": {"O165–Hf30": 2.2, "H161–F148": 0.94, "H161–O162": 2.23, "F148–Hf30": 2.31}, "bonded_neighbours_Å": {"Hf30": "F109 2.02, F117 2.07, F128 2.07, F134 2.07, F139 2.10, F148 2.31, O162 2.14, O165 2.20, C163 2.56", "F148": "H161 0.94, Hf30 2.31", "H161": "F148 0.94", "O162": "C163 1.29, Hf30 2.14", "O165": "C163 1.27, Hf30 2.20"}, "bader_charges_e": {"Hf30": 2.9, "F148": -0.73, "H161": 0.77, "O162": -1.24, "O165": -1.24}, "gap_eV": {"r²SCAN+rVV10": 5.08, "HSE06-D3(BJ)": 6.46}, "dipole_e_Å": 0.81, "other_bonds_since_the_reactants": "Hf30–O162 and Hf30–C163 formed"}, {"state": "the surface after the step", "is": "a minimum", "lengths_Å": {"O165–Hf30": 2.17}, "stiff_vibrations_per_cm": [1369, 1403, 1459, 1498, 1518, 3050, 3113, 3173], "bonded_neighbours_Å": {"Hf30": "F109 2.00, F128 2.05, F134 2.06, F117 2.06, F139 2.08, O162 2.10, O165 2.17, C163 2.52", "O162": "C163 1.29, Hf30 2.10", "O165": "C163 1.28, Hf30 2.17"}, "bader_charges_e": {"Hf30": 2.89, "O162": -1.22, "O165": -1.23}, "gap_eV": {"r²SCAN+rVV10": 5.04, "HSE06-D3(BJ)": 6.43}, "band_edges_from_the_vacuum_eV": {"r²SCAN+rVV10": {"highest_filled": -9.19, "lowest_empty": -4.14}, "HSE06-D3(BJ)": {"highest_filled": -10.15, "lowest_empty": -3.72}}, "dipole_e_Å": 0.54, "other_bonds_since_the_reactants": "Hf30–O162 and Hf30–C163 formed"}, {"state": "the leaving gas", "is": "a molecule of HF", "lengths_Å": {"H161–F148": 0.92}, "stiff_vibrations_per_cm": [4093], "bonded_neighbours_Å": {"F148": "H161 0.92", "H161": "F148 0.92"}, "bader_charges_e": {"F148": -0.72, "H161": 0.72}, "homo_lumo_gap_eV": {"r²SCAN+rVV10": 9.74, "HSE06-D3(BJ)": 10.74}}]}, "structures": {"about": "Positions in Å of the reacting groups and the atoms that hold them, with the vacuum along +z. The minima and saddles are r²SCAN+rVV10's. The slab is periodic in its plane, so two bonded atoms may be printed a cell apart.", "the path's start": "Hf30 4.31 6.49 17.82; F109 5.38 6.01 16.13; F117 3.77 4.53 18.17; F128 5.75 7.96 17.98; F134 3.45 8.27 17.21; F139 2.81 6.05 16.44; F148 3.62 6.86 19.58; H161 4.83 6.35 20.67; O162 5.67 5.97 21.00; C163 6.39 5.52 20.01; C164 7.69 4.91 20.36; O165 6.00 5.59 18.82; H166 7.84 4.91 21.44; H167 8.48 5.48 19.87; H168 7.72 3.89 19.98", "the saddle": "Hf30 4.36 6.45 17.77; F109 5.29 6.07 16.03; F117 3.73 4.55 18.23; F128 5.74 7.93 18.07; F134 3.52 8.26 17.15; F139 2.81 6.03 16.45; F148 3.06 6.89 19.40; H161 3.87 6.54 20.00; O162 5.11 6.14 20.21; C163 6.09 5.52 19.68; C164 7.14 4.93 20.53; O165 6.14 5.41 18.41; H166 7.19 5.45 21.49; H167 8.10 4.94 20.02; H168 6.87 3.88 20.70", "the path's end": "Hf30 4.34 6.48 17.79; F109 5.33 6.05 16.08; F117 3.77 4.52 18.13; F128 5.75 7.97 17.97; F134 3.48 8.28 17.24; F139 2.83 6.05 16.38; F148 2.35 6.69 18.95; H161 2.47 6.38 19.83; O162 4.70 6.32 19.89; C163 5.81 5.68 19.73; C164 6.63 5.22 20.87; O165 6.15 5.48 18.53; H166 6.12 5.39 21.81; H167 7.57 5.76 20.84; H168 6.85 4.16 20.72"}, "notes_on_the_results": {"doubts": ["This path leaves the surface 0.56 eV above its lowest form, so its reaction energy, and any rise to its products, overstate what the exchange has to cost."]}, "run_times": ["search for a molecule's low forms with the learned potential OrbMol-v2, 2 runs (2 to 8 atoms): 14 to 16 s each on 8 vCPUs (AMD EPYC, Intel Xeon).", "search for the step's paths with the learned potential PET-MAD and D3(BJ) (168 atoms): 10,970 s on 16 vCPUs (AMD EPYC).", "r²SCAN+rVV10 relaxation, with the learned potential PET-MAD choosing the steps, 11 runs (160 to 168 atoms): 63 to 306 s each on 16 vCPUs (AMD EPYC, Intel Xeon 6975P-C).", "r²SCAN+rVV10 single point, with a search for lower electronic states, 14 runs (160 to 168 atoms): 126 to 876 s each on 16 vCPUs (AMD EPYC, AMD EPYC 9755, Intel Xeon, Intel Xeon Platinum 8488C).", "r²SCAN+rVV10 relaxation of a molecule in the DFT code, with the learned potential PET-MAD choosing the steps, 3 runs (2 to 8 atoms): 14 to 82 s each on 8 vCPUs (AMD EPYC, AMD EPYC 9755, Intel Xeon).", "r²SCAN+rVV10 single point of a molecule in the DFT code, with a search for lower electronic states, 5 runs (2 to 8 atoms): 14 to 43 s each on 8 vCPUs (AMD EPYC, AMD EPYC 9755).", "r²SCAN+rVV10 search for saddles and their ends in the DFT code, with the learned potential PET-MAD choosing the steps (168 atoms): 1,196 s on 16 vCPUs (AMD EPYC).", "rev-vdW-DF2 single point of a molecule in the DFT code, with a search for lower electronic states, 4 runs (2 to 8 atoms): 14 to 28 s each on 8 vCPUs (AMD EPYC, AMD EPYC 9755).", "RPBE single point of a molecule in the DFT code, with a search for lower electronic states, 4 runs (2 to 8 atoms): 8 to 12 s each on 8 vCPUs (AMD EPYC, AMD EPYC 9755).", "HSE06-D3(BJ) single point of a molecule in the DFT code, with a search for lower electronic states, 4 runs (2 to 8 atoms): 13 to 28 s each on 8 vCPUs (AMD EPYC, AMD EPYC 9755).", "ωB97M-V single point of a molecule in the DFT code, with a search for lower electronic states, 4 runs (2 to 8 atoms): 36 to 117 s each on 8 vCPUs (AMD EPYC, AMD EPYC 9755).", "rev-vdW-DF2 single point, with a search for lower electronic states, 3 runs (160 to 166 atoms): 76 to 219 s each on 16 vCPUs (AMD EPYC, Intel Xeon).", "RPBE single point, with a search for lower electronic states, 3 runs (160 to 166 atoms): 57 to 144 s each on 16 vCPUs (AMD EPYC, Intel Xeon).", "HSE06-D3(BJ) single point, with a search for lower electronic states (160 atoms): 26 s on one H100.", "ωB97M-V single point, with a search for lower electronic states, 2 runs (160 atoms): 65 to 72 s each on one H200.", "rev-vdW-DF2 single points on 4 structures in the DFT code, with a search for lower electronic states (168 atoms): 378 s on 16 vCPUs (AMD EPYC).", "RPBE single points on 4 structures in the DFT code, with a search for lower electronic states (168 atoms): 494 s on 16 vCPUs (Intel Xeon).", "HSE06-D3(BJ) single points on 4 structures in the DFT code, with a search for lower electronic states (168 atoms): 111 s on one H100.", "ωB97M-V single points on 4 structures in the DFT code, with a search for lower electronic states (168 atoms): 312 s on one H100.", "r²SCAN+rVV10 force constants by finite differences in the DFT code, 5 runs (160 to 168 atoms): 487 to 2,602 s each on 16 vCPUs (AMD EPYC, Intel Xeon 6975P-C).", "r²SCAN+rVV10 force constants by finite differences in the DFT code, 2 runs (2 to 8 atoms): 41 to 201 s each on 8 vCPUs (AMD EPYC, AMD EPYC 9755).", "search for bound states with the learned potential PET-MAD and D3(BJ) (168 atoms): 417 s on 16 vCPUs (AMD EPYC).", "HSE06-D3(BJ) single point, with a search for lower electronic states (160 atoms): 29 s on one H200.", "search for low forms with the learned potential PET-MAD and D3(BJ) (166 atoms): 1,675 s on 16 vCPUs (Intel Xeon).", "HSE06-D3(BJ) single point, with a search for lower electronic states (166 atoms): 2,589 s on 16 vCPUs (Intel Xeon).", "a run of the DFT code that needed more memory (166 atoms): 1,228 s on 16 vCPUs (AMD EPYC).", "ωB97M-V single point, with a search for lower electronic states (166 atoms): 102 s on one H100.", "r²SCAN+rVV10 relaxation of a molecule in the DFT code, with the learned potential OrbMol-v2 choosing the steps, 2 runs (2 to 8 atoms): 12 to 18 s each on 16 vCPUs (AMD EPYC)."]}